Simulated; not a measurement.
{"formula": "Mg14NiCoO16", "space_group": "Pmmm", "property": "lattice thermal conductivity", "of": {"temperature_K": 300}, "method": {"name": "the phonons' Boltzmann equation with three-phonon, four-phonon and isotope scattering but none by spins, and wave-like tunnelling between branches, on forces from r²SCAN+U", "program": "The DFT code, phono3py 4.13 and FourPhonon 1.3, with our own scripts for the force constants", "known_error": "In our test of r²SCAN near 300 K on 44 crystals that are bonded in three dimensions, it lay typically 13% above single crystals' measured values and 50% above polycrystals', and one in ten was off by a factor of 2. None of those was a metal or a magnet, or held hydrogen."}, "notes": ["The conductivity is a mean over directions, for the perfect lattice as it is at 0 K, whether or not that survives to this temperature.", "The force constants were fitted to the forces in 22 randomly displaced supercells, with Born charges found by perturbation theory with PBEsol+U, on the crystal as relaxed in that, with a U of 3.32 eV on Co and 6.2 eV on Ni.", "The strongest bonds set the cubic forces' share, which says little of a loosely held atom.", "The carriers' medians are weighted by the heat that each mode carries, and that of the free path needn't be the product of the other two. These medians follow whichever modes still carry the heat, so more scattering can raise them.", "Branches are counted from the lowest at each wavevector.", "The phonons' mesh has 225 wavevectors, and a listed mode's share of the heat is that of all its equivalent wavevectors together. The modes nearest Γ also stand for the longer waves that the mesh misses, so their shares, and those of the lowest frequencies, depend on the mesh.", "Tunnelling between branches is in the conductivity, and is left out of the shares of the heat and of the medians.", "This cell is nearly made up of copies of a smaller one, whose branches it folds together, so tunnelling's share isn't settled. In our test, on structures that a learned potential relaxed and with its forces, practically pure MgO, Si and AlN in cells of 16 to 64 atoms got 11 to 25% less conductivity than in their own cells, and up to 22% of it counted as tunnelling, against under 1%.", "The crystal is taken as perfectly ordered, and any mixing of its elements on one kind of site, as in a solid solution, would usually lower the conductivity, and greatly if their masses differ widely.", "An element's sites are numbered in the order in which the structure lists them.", "The heat capacity and the diffusivity too are the vibrations' alone.", "Wavevectors q are in the reciprocal axes of the conventional cell.", "The remaining notes are on the crystal's structure and ground state.", "In our tests on oxides, the gap in r²SCAN with a U missed measured ones by 0.5 eV on average, and was about as often too wide as too narrow.", "r²SCAN+U can choose the wrong magnetic order, or give one to a crystal that really has none."], "values": {"conductivity_W_per_m_K": 33, "conductivity_by_axis_W_per_m_K": {"a": 34, "b": 36, "c": 30}, "isotopically_pure_conductivity_W_per_m_K": 35, "conductivity_in_100_nm_grains_W_per_m_K": 14, "conductivity_by_axis_within_one_100_nm_grain_W_per_m_K": {"a": 16, "b": 15, "c": 13}, "frequency_below_which_heat_is_carried_in_100_nm_grains_cm-1": {"50%": 176, "90%": 417}, "percent_of_heat_by_the_lowest_three_branches_in_100_nm_grains": 41, "lattice_thermal_diffusivity_mm2_per_s": 10, "isochoric_heat_capacity_MJ_per_m3_K": 3.32, "heat_carriers": {"median_free_path_nm": 220, "median_speed_km_per_s": 5.7, "median_lifetime_ps": 40, "percent_of_heat_capacity_that_carries_half_the_heat": 0.28}, "frequency_below_which_heat_is_carried_cm-1": {"50%": 94, "90%": 323}, "percent_of_heat_by_frequency_cm-1": {"0 to 50": 20, "50 to 100": 31, "100 to 150": 21, "150 to 200": 8, "200 to 250": 3, "250 to 300": 3, "300 to 350": 5, "350 to 400": 3, "over 400": 5}, "percent_of_heat_by_branch": {"1": 21, "2": 42, "3": 9, "4": 4, "5": 2, "6": 1, "7 to 96": 21}, "modes_that_carry_the_most_heat": [{"branch": 2, "at": "q = (0, 1/5, 0)", "equivalent_wavevectors": 2, "frequency_cm-1": 48, "speed_km_per_s": 6.0, "lifetime_ps": 260, "percent_of_heat": 6.4}, {"branch": 1, "at": "q = (1/9, 0, 0)", "equivalent_wavevectors": 2, "frequency_cm-1": 53, "speed_km_per_s": 5.8, "lifetime_ps": 190, "percent_of_heat": 5.1}, {"branch": 1, "at": "q = (0, 1/5, 0)", "equivalent_wavevectors": 2, "frequency_cm-1": 48, "speed_km_per_s": 5.9, "lifetime_ps": 200, "percent_of_heat": 4.9}, {"branch": 2, "at": "q = (1/9, 0, 0)", "equivalent_wavevectors": 2, "frequency_cm-1": 53, "speed_km_per_s": 5.9, "lifetime_ps": 170, "percent_of_heat": 4.7}, {"branch": 2, "at": "q = (0, 1/5, 1/5)", "equivalent_wavevectors": 4, "frequency_cm-1": 68, "speed_km_per_s": 6.0, "lifetime_ps": 110, "percent_of_heat": 4.7}, {"branch": 1, "at": "q = (0, 0, 1/5)", "equivalent_wavevectors": 2, "frequency_cm-1": 47, "speed_km_per_s": 5.8, "lifetime_ps": 200, "percent_of_heat": 4.6}, {"branch": 2, "at": "q = (0, 0, 1/5)", "equivalent_wavevectors": 2, "frequency_cm-1": 47, "speed_km_per_s": 5.9, "lifetime_ps": 190, "percent_of_heat": 4.4}, {"branch": 2, "at": "q = (1/9, 0, 1/5)", "equivalent_wavevectors": 4, "frequency_cm-1": 71, "speed_km_per_s": 5.9, "lifetime_ps": 97, "percent_of_heat": 4.2}], "heat_capacity_weighted_anharmonic_linewidth_percent_of_frequency": 0.79, "cubic_forces_at_classical_thermal_displacements_percent_of_harmonic": 13, "four_phonon_percent_of_heat_carrying_phonons_scattering": 4, "tunnelling_percent_of_conductivity": null}, "structure": {"cell": {"a": 4.206, "b": 8.414, "c": 8.41}, "sites": [["Mg", "1a", 0, 0, 0], ["Mg", "1e", 0, 0.5, 0], ["Mg", "2o", 0.5, 0.2499, 0], ["Mg", "2p", 0.5, 0.249, 0.5], ["Mg", "2s", 0.5, 0, 0.2513], ["Mg", "2t", 0.5, 0.5, 0.2504], ["Mg", "4u", 0, 0.2495, 0.2509], ["Ni", "1c", 0, 0, 0.5], ["Co", "1g", 0, 0.5, 0.5], ["O", "1b", 0.5, 0, 0], ["O", "1d", 0.5, 0, 0.5], ["O", "1f", 0.5, 0.5, 0], ["O", "1h", 0.5, 0.5, 0.5], ["O", "2m", 0, 0.2496, 0], ["O", "2n", 0, 0.2481, 0.5], ["O", "2q", 0, 0, 0.249], ["O", "2r", 0, 0.5, 0.2474], ["O", "4v", 0.5, 0.25, 0.2508]], "relaxed_in": "r²SCAN+U (U = 2.4 eV on Ni and 2.3 eV on Co)", "starting_structure": "a calculated one from the Materials Project"}, "ground_state": {"method": "r²SCAN+U", "program": "dft", "energy_above_hull_meV_per_atom": 0, "magnetic_order": "antiferromagnetic"}, "notes_on_the_results": {"notes": ["The forces are those of the antiferromagnetic state that was calculated, at 0 K. Its spins or orbitals then have less symmetry than the crystal, so the fit averages the force constants over their domains, and misses the harmonic forces by 1.2%. Heat that the spins carry is left out, and so is their scattering of phonons. That scattering would lower the lattice's part, above all where the spins are disordered. In our test at 300 K, MnF₂, MnO and MnTe, and NiO and Fe₂O₃ with a U, came out at 0.7 to 1.4 times their measured conductivities, but Cr₂O₃ at 3.4 times.", "The conductivity would be 5% higher without four-phonon scattering, and unchanged in the relaxation-time approximation.", "Our own correction for the longest sound waves, which phono3py's mesh samples poorly, gives 19% of the conductivity.", "The grains' walls are taken to scatter every phonon. The conductivity in grains includes 1.5 W/(m K) of tunnelling, which was calculated again with the walls' scattering added to the modes' widths. The values by axis within one grain include tunnelling.", "Tunnelling isn't calculated again for the mean values without four-phonon scattering and with one isotope of each element, but is held at 1.5 W/(m K).", "By the fitted force constants, the lowest optical mode at Γ is 178 cm⁻¹, moving the atoms mostly along a, with 48% of its kinetic energy on Co, 22% on Ni, 16% on Mg and 15% on O; and the lowest mode of the waves that double the cell, at q = (0, 0, 1/2), is 110 cm⁻¹, moving the atoms mostly along a, with 32% of its kinetic energy on Mg (12% on Mg4), 28% on O, 22% on Co and 19% on Ni. A mode can be low because its atoms are heavy, so these shares needn't show which atom is held most loosely.", "A separate calculation of its harmonic spectrum, by frozen waves, found no imaginary mode at its own wavevectors."]}, "run_times": {"this_property": ["Drawing of randomly displaced supercells: 7 s on 4 vCPUs (AMD EPYC).", "r²SCAN+U single point, 26 runs (spin-polarised): from 79 s (192 atoms, 2 k-points) to 18 min (320 atoms, 2 k-points) on 16 vCPUs (AMD EPYC), summing to 1.7 h.", "PBEsol+U single point, 2 runs (64 atoms, 16 k-points, spin-polarised): 18 to 37 s each on 16 vCPUs (AMD EPYC).", "PBEsol+U search for the lowest filling of the orbitals (64 atoms, 4 k-points, spin-polarised, light settings): 4.0 min on 16 vCPUs (AMD EPYC).", "PBEsol+U relaxation, 2 runs (64 atoms, spin-polarised): 37 s (16 k-points, 5 steps) and 75 s (90 k-points, 2 steps) on 16 vCPUs (AMD EPYC).", "PBEsol+U single point with band energies, 2 runs (64 atoms, 90 k-points, spin-polarised): 2.2 min (bands at 46 k-points) and 2.8 min (bands at 79 k-points) on 16 vCPUs (AMD EPYC).", "PBEsol+U DFPT permittivity and Born charges with their ground state (64 atoms, 36 k-points, further k-points of its own for the field's response, spin-polarised): 23 min on 16 vCPUs (AMD EPYC).", "phono3py and FourPhonon, phonon Boltzmann transport with three-phonon scattering and randomly sampled four-phonon processes, after a fit of force constants to given forces (32 atoms, 225 three-phonon q-points): 5.7 min on 16 vCPUs (AMD EPYC).", "Together these used 37 vCPU-hours."]}}